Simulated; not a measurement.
{"material": "amorphous SiO₂/largely crystalline HfO₂ with an oxide layer of 75% Be and 25% Ce", "family": "dipole layers between amorphous silica and largely crystalline hafnia", "design": {"dopant": "Be", "codopant": "Ce", "share": 25}, "added_cations_1e14_per_cm2": {"Be": 5.44, "Ce": 1.81}, "method": "Learned potentials made this structure. NEP89 quenched the two films, and PET-MAD relaxed them, and then, with every mass set to 25 u, melted the middle of the stack at 5000 K, held it at 3200 K for 4.5 ps, cooled it to 1400 K in 9 ps and then to 100 K, and relaxed it. r²SCAN at 500 eV (PAW, Γ point, dipole correction) then relaxed it for up to 12 steps, towards 0.12 eV/Å. Atoms tagged 0 stayed where the potentials put them, and those tagged 2 moved as one body. The undoped stacks' and crystalline oxides' values were calculated beforehand in the DFT code, with the same PAW files. A threshold shift is the vacuum step of a blank, which is the same stack with a layer of HfO₂, less this stack's.", "check_against_measurements": "This method missed its check: for six elements, differences between mean shifts were 0.32 V off, where 0.25 was allowed and predicting no change gives 0.44. That supports a large change's direction, and not its size. The other quantities are unchecked. No measured shift was compared for Be. No measured shift was compared for Ce.", "limits": "There is no silicon channel, gate metal or fixed charge, and the layer was put at the interface by hand. The potentials have no explicit long-range electrostatics. PET-MAD's energies favour large dipoles more than r²SCAN's do, so it probably exaggerates differences between layers. The slab's free faces can set its gap. The melt's height is fixed by an assumed volume for each oxide, which the added thickness mostly repeats.", "note": "This is one small glass. Its step scatters from glass to glass by 0.6 to 1.2 V, depending on the layer, so only the mean of many is a prediction. A state's shares are as the DFT code divides it among the atoms, and another division would give other shares.", "zero_of_the_shifts": "The blank only adds HfO₂ to HfO₂, which should shift nothing, yet its vacuum step lies 0.26 ± 0.05 V from that of the stack with no layer, for an unknown cause. So the zero of these shifts is unsure by about that much, and those from the blank were mostly more negative than the measured ones. This layer's mean shift is negative from the blank and positive from the stack with no layer, so the calculation doesn't show which way it moves a threshold.", "threshold_shift_of_all_cells_V": {"mean": -0.1, "standard_error": 0.067, "cells": 124, "mean_from_the_stack_with_no_layer": 0.153}, "r2SCAN": {"vacuum_step_hafnia_less_silica_eV": 0.19, "slab_gap_eV": 0.254, "highest_filled_state_shares": {"Si": 0.0, "O": 0.94, "Hf": 0.05, "Ce": 0.01, "Be": 0.0}, "lowest_empty_state_shares": {"Si": 0.0, "O": 0.04, "Hf": 0.0, "Ce": 0.96, "Be": 0.0}, "threshold_shift_V": -0.586, "largest_force_left_eV_per_angstrom": 0.063, "dopants": {"Be": {"effective_coordination_number": 3.23, "oxygen_bond_angstrom": 1.571, "share_of_its_oxygens_on_Si": 0.44, "share_of_its_oxygens_on_Hf": 0.72}, "Ce": {"effective_coordination_number": 4.8, "oxygen_bond_angstrom": 2.225, "share_of_its_oxygens_on_Si": 0.75, "share_of_its_oxygens_on_Hf": 0.33}}, "Si_O_Si_bridges": 42, "oxygens_on_one_Si": 13, "O_O_bonds": 0}, "structure_from_the_learned_potentials": {"cell_angstrom": [10.5, 10.5, 29.0], "elements": "Si O O Si Si Si Si O O Si Si O Si O O O O O O Si O O Si O O O O Si O Si O Si O O O O O O Si O O O Si O Si O Si Si O Si O Si Si O O Si O O O O O O O Si O Si O O O O O O O O O O Hf O O O O O O Hf Hf O Hf Hf Hf Hf O Hf O O Hf Hf Hf O O O O O O Hf Hf O O O O O O O Hf O O Hf O O O O O Hf O Hf O O O O O O O Hf O Hf O Hf Hf O O O Hf O Hf Hf O O Ce Be Be O O O Be Be O Be Ce O O O O Be", "tags": "111001111100101010001101100110101000101010111000011100101001101101110101111211211211111112111211211121221121112122111221211122121221121121112211111111111111111111", "positions_angstrom": [[2.072, 4.358, 13.963], [2.945, 5.483, 9.971], [0.262, 9.242, 11.756], [3.596, 3.694, 6.62], [5.059, 10.08, 8.44], [4.89, 7.696, 12.727], [9.959, 5.626, 13.457], [10.33, 5.006, 11.985], [1.364, 6.008, 17.502], [0.875, 8.071, 12.694], [6.963, 6.134, 8.207], [6.933, 4.547, 8.498], [0.871, 0.024, 10.914], [4.485, 0.013, 5.23], [3.185, 4.738, 15.137], [4.47, 0.942, 7.744], [0.409, 1.288, 11.802], [0.477, 1.61, 7.887], [4.698, 9.013, 7.292], [1.615, 8.083, 7.079], [1.692, 7.115, 11.674], [10.17, 5.898, 9.369], [4.222, 6.594, 6.573], [0.731, 5.152, 14.35], [8.71, 3.904, 10.305], [10.227, 4.294, 7.229], [6.672, 10.283, 8.606], [3.749, 10.296, 11.187], [2.674, 4.846, 12.56], [5.058, 1.201, 6.227], [9.3, 2.385, 18.639], [3.952, 9.093, 5.828], [10.172, 0.079, 9.75], [4.401, 7.62, 5.292], [2.312, 8.982, 5.87], [0.42, 6.954, 7.006], [7.786, 7.647, 15.029], [8.428, 6.353, 7.505], [3.018, 3.967, 9.452], [5.656, 6.439, 7.315], [2.315, 10.345, 10.26], [4.059, 3.789, 8.168], [4.961, 2.51, 11.415], [3.636, 3.029, 10.608], [7.43, 3.373, 9.473], [4.502, 2.638, 5.776], [7.608, 0.792, 7.708], [0.862, 3.185, 7.704], [8.03, 2.126, 8.579], [7.38, 7.612, 10.945], [2.757, 0.483, 12.528], [9.43, 5.305, 10.683], [9.959, 5.845, 7.746], [2.048, 3.235, 6.604], [8.03, 9.086, 10.862], [10.395, 0.1, 8.141], [6.446, 7.774, 12.284], [1.39, 3.783, 9.131], [3.802, 5.15, 5.972], [4.506, 9.548, 9.848], [6.719, 1.545, 15.311], [8.996, 0.065, 7.278], [8.615, 5.204, 14.148], [2.867, 6.028, 11.472], [0.916, 9.347, 7.88], [8.022, 1.107, 14.473], [6.318, 2.916, 10.552], [6.777, 7.096, 9.517], [6.688, 1.162, 6.392], [8.434, 6.432, 11.28], [2.917, 7.122, 7.488], [4.085, 9.106, 12.411], [1.177, 0.839, 16.837], [1.629, 3.685, 19.083], [10.005, 8.907, 16.243], [6.876, 0.277, 23.77], [7.369, 5.696, 15.75], [1.607, 1.029, 19.65], [8.806, 6.053, 22.13], [7.528, 10.212, 17.658], [0.812, 3.68, 16.532], [10.07, 4.013, 21.389], [1.026, 7.812, 19.483], [7.786, 2.18, 17.334], [1.44, 9.478, 15.801], [1.772, 2.754, 13.947], [2.863, 0.914, 18.09], [5.518, 6.777, 19.047], [0.102, 2.36, 20.177], [5.403, 5.853, 22.64], [9.119, 7.665, 19.912], [5.704, 2.325, 20.901], [5.824, 9.318, 14.753], [3.716, 9.444, 22.598], [5.901, 10.134, 18.91], [10.445, 5.995, 20.758], [7.742, 7.631, 21.424], [3.247, 10.324, 15.052], [4.778, 0.359, 17.269], [8.321, 1.949, 13.125], [6.788, 4.854, 23.614], [4.866, 8.402, 17.986], [0.508, 7.554, 21.894], [5.636, 9.896, 22.58], [2.56, 7.549, 18.346], [6.748, 8.428, 19.675], [7.55, 2.72, 21.681], [6.31, 6.12, 20.823], [9.19, 6.661, 16.694], [3.725, 7.602, 20.211], [2.128, 2.516, 21.515], [8.352, 4.036, 16.626], [2.88, 0.588, 21.343], [6.201, 7.924, 22.75], [8.122, 10.098, 13.864], [8.873, 8.746, 18.057], [3.823, 5.664, 18.413], [6.521, 0.309, 20.963], [4.762, 4.14, 21.617], [6.434, 1.809, 18.964], [3.649, 6.584, 23.142], [2.943, 4.042, 20.662], [3.291, 2.554, 16.818], [0.48, 2.002, 15.504], [8.684, 9.31, 22.041], [10.028, 0.845, 21.485], [2.781, 7.86, 16.191], [9.04, 2.44, 23.72], [1.841, 8.671, 13.811], [1.976, 5.679, 21.108], [4.596, 1.33, 22.167], [10.019, 5.02, 17.41], [6.617, 6.259, 17.534], [8.318, 0.969, 22.601], [4.967, 0.905, 11.305], [10.368, 9.266, 20.792], [8.442, 4.096, 22.815], [5.914, 3.209, 17.043], [4.064, 0.205, 19.766], [4.26, 2.92, 19.387], [2.599, 7.712, 21.898], [1.594, 9.643, 21.646], [2.566, 4.388, 17.408], [4.478, 9.118, 16.081], [5.698, 4.909, 14.967], [4.515, 7.138, 14.187], [8.545, 0.444, 11.638], [7.211, 8.92, 14.425], [1.47, 1.261, 13.054], [4.328, 6.637, 11.654], [9.882, 10.009, 18.98], [9.058, 1.471, 15.715], [9.232, 7.734, 15.543], [5.273, 2.645, 18.268], [0.765, 0.462, 14.29], [4.432, 5.718, 14.727], [4.874, 2.705, 15.142], [9.512, 5.204, 19.19], [2.375, 9.531, 17.758], [4.974, 2.925, 12.969], [10.158, 7.282, 13.457], [3.014, 9.822, 13.55]]}, "structure_after_r2SCAN": {"cell_angstrom": [10.5, 10.5, 29.0], "elements": "Si O O Si Si Si Si O O Si Si O Si O O O O O O Si O O Si O O O O Si O Si O Si O O O O O O Si O O O Si O Si O Si Si O Si O Si Si O O Si O O O O O O O Si O Si O O O O O O O O O O Hf O O O O O O Hf Hf O Hf Hf Hf Hf O Hf O O Hf Hf Hf O O O O O O Hf Hf O O O O O O O Hf O O Hf O O O O O Hf O Hf O O O O O O O Hf O Hf O Hf Hf O O O Hf O Hf Hf O O Ce Be Be O O O Be Be O Be Ce O O O O Be", "tags": "111001111100101010001101100110101000101010111000011100101001101101110101111211211211111112111211211121221121112122111221211122121221121121112211111111111111111111", "positions_angstrom": [[2.342, 4.5, 13.897], [2.938, 5.525, 9.904], [0.455, 9.391, 11.762], [3.596, 3.694, 6.62], [5.059, 10.08, 8.44], [5.006, 7.763, 12.551], [10.217, 5.728, 13.421], [10.489, 5.051, 11.948], [1.81, 6.2, 17.482], [1.068, 8.193, 12.689], [6.963, 6.134, 8.207], [6.933, 4.547, 8.498], [1.038, 0.184, 10.894], [4.485, 0.013, 5.23], [3.502, 4.782, 15.045], [4.47, 0.942, 7.744], [0.508, 1.421, 11.784], [0.477, 1.61, 7.887], [4.698, 9.013, 7.292], [1.615, 8.083, 7.079], [1.897, 7.275, 11.653], [10.204, 5.927, 9.361], [4.222, 6.594, 6.573], [1.066, 5.407, 14.28], [8.801, 3.895, 10.27], [10.227, 4.294, 7.229], [6.672, 10.283, 8.606], [3.838, 10.385, 11.158], [2.929, 4.991, 12.486], [5.058, 1.201, 6.227], [9.772, 2.425, 18.734], [3.952, 9.093, 5.828], [10.273, 0.143, 9.767], [4.401, 7.62, 5.292], [2.312, 8.982, 5.87], [0.42, 6.954, 7.006], [8.121, 7.604, 15.054], [8.428, 6.353, 7.505], [3.019, 3.99, 9.448], [5.656, 6.439, 7.315], [2.443, 10.546, 10.166], [4.059, 3.789, 8.168], [5.019, 2.599, 11.398], [3.665, 3.085, 10.615], [7.484, 3.396, 9.471], [4.502, 2.638, 5.776], [7.608, 0.792, 7.708], [0.862, 3.185, 7.704], [8.03, 2.126, 8.579], [7.509, 7.596, 10.886], [2.809, 0.541, 12.472], [9.518, 5.288, 10.683], [9.959, 5.845, 7.746], [2.048, 3.235, 6.604], [8.283, 9.015, 10.731], [10.395, 0.1, 8.141], [6.584, 7.915, 12.192], [1.39, 3.783, 9.131], [3.802, 5.15, 5.972], [4.562, 9.56, 9.866], [6.708, 1.32, 14.968], [8.996, 0.065, 7.278], [8.968, 5.199, 14.215], [3.03, 6.156, 11.367], [0.916, 9.347, 7.88], [8.177, 1.038, 14.447], [6.368, 3.013, 10.559], [6.829, 7.12, 9.495], [6.688, 1.162, 6.392], [8.462, 6.36, 11.287], [2.917, 7.122, 7.488], [4.213, 9.213, 12.394], [1.523, 1.116, 16.783], [2.169, 3.752, 19.047], [10.301, 9.058, 16.257], [7.325, 0.41, 23.79], [7.717, 5.668, 15.832], [2.004, 1.116, 19.694], [9.255, 6.186, 22.15], [7.92, 10.448, 17.662], [1.25, 3.855, 16.484], [10.519, 4.146, 21.408], [1.522, 8.019, 19.52], [8.286, 2.208, 17.503], [1.703, 9.71, 15.816], [1.88, 2.928, 13.881], [3.211, 1.144, 18.11], [5.913, 6.943, 19.066], [0.575, 2.497, 20.263], [5.853, 5.986, 22.659], [9.59, 7.731, 19.948], [6.144, 2.482, 20.926], [6.037, 9.095, 14.778], [4.166, 9.578, 22.618], [6.294, 10.301, 18.924], [10.892, 6.116, 20.804], [8.192, 7.764, 21.443], [3.52, 10.509, 14.976], [5.143, 0.589, 17.306], [8.492, 1.844, 13.058], [7.238, 4.988, 23.633], [5.251, 8.584, 17.997], [0.958, 7.687, 21.914], [6.085, 10.029, 22.599], [2.986, 7.741, 18.329], [7.288, 8.581, 19.552], [7.999, 2.853, 21.7], [6.73, 6.301, 20.822], [9.501, 6.853, 16.856], [4.187, 7.754, 20.226], [2.577, 2.65, 21.534], [8.874, 4.098, 16.69], [3.33, 0.721, 21.362], [6.651, 8.057, 22.77], [8.356, 10.009, 13.866], [9.169, 8.847, 18.154], [4.231, 5.851, 18.4], [6.971, 0.442, 20.982], [5.211, 4.273, 21.636], [6.868, 1.953, 19.012], [4.099, 6.718, 23.161], [3.404, 4.18, 20.666], [3.769, 2.75, 16.844], [0.632, 2.223, 15.494], [9.134, 9.444, 22.061], [10.478, 0.978, 21.505], [3.148, 8.09, 16.171], [9.49, 2.574, 23.739], [1.98, 8.815, 13.848], [2.426, 5.812, 21.127], [5.046, 1.464, 22.186], [10.478, 5.227, 17.373], [6.962, 6.27, 17.585], [8.767, 1.102, 22.62], [5.043, 0.994, 11.277], [10.831, 9.4, 20.81], [8.892, 4.229, 22.834], [6.467, 3.195, 16.95], [4.488, 0.406, 19.764], [4.769, 3.127, 19.377], [3.049, 7.845, 21.917], [2.044, 9.776, 21.666], [2.998, 4.567, 17.38], [4.748, 9.38, 16.127], [6.023, 5.012, 14.997], [4.603, 7.024, 13.886], [8.774, 0.286, 11.693], [7.437, 8.792, 14.422], [1.587, 1.413, 13.046], [4.478, 6.84, 11.333], [10.248, 10.089, 19.002], [9.168, 1.561, 15.656], [9.493, 7.862, 15.675], [5.739, 2.768, 18.219], [0.922, 0.659, 14.316], [4.737, 5.734, 14.597], [5.211, 2.799, 15.125], [10.124, 5.243, 19.186], [2.756, 9.766, 17.715], [5.058, 3.056, 12.937], [10.309, 7.379, 13.317], [3.184, 9.927, 13.533]]}, "run_times": ["melt and quench of 2 cells with the learned potential PET-MAD, 64 runs (162 atoms): 1,854 to 4,591 s each on 4 vCPUs (AMD EPYC, Intel Xeon).", "r²SCAN relaxation, 128 runs (162 atoms): 320 to 6,192 s each on 16 vCPUs (AMD EPYC, Intel Xeon).", "HSE06 single point, 4 runs (162 atoms): 455 to 1,738 s each on 16 vCPUs (AMD EPYC, Intel Xeon)."]}